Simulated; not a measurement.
{"formula": "Ce3Si2S8I", "space_group": "C2/c", "property": "band gap and magnetic moments under pressure", "method": {"name": "r²SCAN, from cells of slightly less and more volume with the shape and atoms relaxed, at 0 K", "program": "dft", "known_error": "In our tests of r²SCAN on nine mostly stiff crystals without moments, the gap's dE/d ln V was on average 1.0 eV from the measured one and its dE/dP 7 meV per GPa, though a soft crystal's error per GPa can be many times that, and those tests say nothing of a magnet's slopes."}, "notes": ["The slopes leave out spin–orbit coupling, which can change them.", "The remaining notes are on the crystal's structure and ground state.", "r²SCAN leaves the 4f electron of trivalent Ce at the Fermi level, which can make an insulator a metal. A partly filled 4f shell has several states in r²SCAN, and a calculation can end in one that is up to 0.1 eV per atom above the lowest.", "r²SCAN can choose the wrong magnetic order, or give one to a crystal that really has none."], "caution": "Some of these results are doubtful; see the notes after them.", "structure": {"cell": {"a": 16.064, "b": 7.899, "c": 10.93, "beta": 97.71}, "sites": [["Ce", "4e", 0, 0.0963, 0.25], ["Ce", "8f", 0.1985, 0.3765, 0.6817], ["Si", "8f", 0.16, 0.0363, 0.0302], ["S", "8f", 0.0691, 0.1528, 0.5448], ["S", "8f", 0.1451, 0.2437, 0.1463], ["S", "8f", 0.1501, 0.098, 0.8407], ["S", "8f", 0.2187, 0.4313, 0.4146], ["I", "4e", 0, 0.5137, 0.25]], "relaxed_in": "r²SCAN", "starting_structure": "a measured one from the Crystallography Open Database"}, "values": {"gap_slope_with_pressure_meV_per_GPa": null, "gap_slope_with_log_volume_eV": null, "least_direct_gap_slope_with_log_volume_eV": null, "log_moment_slope_with_log_volume": null, "hydrostatic_bulk_modulus_GPa": null}, "ground_state": {"method": "r²SCAN", "program": "dft", "energy_above_hull_meV_per_atom": 0, "band_gap_eV": 0.94, "band_gap_with_spin_orbit_eV": 0.87, "magnetic_order": "ferrimagnetic"}, "notes_on_the_results": {"notes": ["The moments end in another state, even with no strain, so the numbers that follow may be far off, and don't count as results. With 2% less and more volume (steps of 0.02 in ln V), and the shape and atoms relaxed, in the same magnetic order, the pressure changes by +1.03 and −0.89 GPa, which is a bulk modulus of 47.9 GPa. Each 1% of volume changes a by 0.30%, b by 0.34% and c by 0.30%, and the angles too. The r²SCAN gap changes by −7 meV when squeezed and by −12 meV when stretched. Those make no single slope. The squeezed side alone gives a dE/d ln V of 0.33 eV and the stretched side −0.60, and neither counts as a result. The least direct gap changes by −5 meV when squeezed and by −14 meV when stretched. Those make no single slope. The squeezed side alone gives a dE/d ln V of 0.27 eV and the stretched side −0.71, and neither counts as a result. The integral of the spin density's size, which is 0.24 μB per atom, changes by −0.13% when squeezed and by +1.40% when stretched, but some spins turn over, so no slope is given.", "Its elastic constants didn't settle whether the structure is mechanically stable, and these results are for it with its symmetry kept.", "The remaining notes are on the crystal's structure and ground state.", "Beside the open 4f shell of trivalent Ce, the gap in r²SCAN usually opens at the 4f levels, and one of this size was typically a third of HSE06's in our tests."]}, "run_times": {"this_property": ["r²SCAN relaxation in a fixed cell, with its SCF unconverged, 11 runs (28 atoms, 64 k-points, spin-polarised): 11 to 17 min each on 16 vCPUs, summing to 2.5 h.", "r²SCAN relaxation in a fixed cell, 11 runs (28 atoms, 64 k-points, spin-polarised): from 47 min (5 steps) to 82 min (8 steps) on 32 vCPUs, summing to 11 h.", "r²SCAN single point with band energies, 3 runs (28 atoms, 64 k-points, spin-polarised): from 2.7 min (bands at 37 k-points) to 3.4 min (bands at 38 k-points) on 16 vCPUs (AMD EPYC), summing to 9.5 min.", "Together these used 384 vCPU-hours."]}}